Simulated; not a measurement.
{"formula": "SrSnSeS", "space_group": "Pmm2", "property": "large polarons", "method": {"name": "r²SCAN+rVV10, by Fröhlich's model and Feynman's solution of it, from the band masses, the Born charges and the vibrations at Γ, with the response to a field in r²SCAN", "program": "dft", "known_error": "In our tests on six simple semiconductors and halides, the electrons' coupling lay within 20% of the value that follows from measurements in five (listed by Devreese, arXiv:cond-mat/0004497) and was half of it in CuCl (whose measured phonon we took from memory), and holes, edges of d or f bands and compounds of Pb, Bi or Po weren't tested."}, "notes": ["The values leave out spin–orbit coupling.", "The remaining notes are on the crystal's structure and ground state.", "With spin–orbit coupling a gap in r²SCAN+rVV10 is usually too narrow, so it needn't be nearer the real one than the gap without."], "caution": "Some of these results are doubtful; see the notes after them.", "values": {"electron_frohlich_coupling": null, "electron_polaron_binding_meV": null, "electron_polaron_mass_m_e": null, "hole_frohlich_coupling": null, "hole_polaron_binding_meV": null, "hole_polaron_mass_m_e": null, "mean_longitudinal_polar_phonon_meV": null}, "structure": {"cell": {"a": 4.229, "b": 5.996, "c": 4.424}, "sites": [["Sr", "1a", 0, 0, 0], ["Sn", "1d", 0.5, 0.5, 0.464], ["Se", "1c", 0.5, 0, 0.4959], ["S", "1b", 0, 0.5, 0.0785]], "relaxed_in": "r²SCAN+rVV10", "starting_structure": "a calculated one from the Alexandria database"}, "ground_state": {"method": "r²SCAN+rVV10", "program": "dft", "energy_above_hull_meV_per_atom": 61, "magnetic_order": "none"}, "notes_on_the_results": {"notes": ["A vibration at Γ is imaginary, at 53i cm⁻¹, so the crystal would distort. That vibration's kinetic energy is 64% Se and 36% Sn. The model can't be solved with that vibration. ε∞, which doesn't depend on the vibrations, is 11.76.", "The remaining notes are on the crystal's structure and ground state.", "In r²SCAN+rVV10, a gap as narrow as this crystal's is often half the real one, or less."]}, "run_times": {"this_property": ["r²SCAN+rVV10 finite-difference Γ-point phonons with their ground state (4 atoms, 350 k-points): 30 s on 16 vCPUs (AMD EPYC).", "r²SCAN DFPT permittivity and Born charges with their ground state (4 atoms, 350 k-points, further k-points of its own for the field's response): 54 s on 16 vCPUs (AMD EPYC).", "r²SCAN+rVV10 single point with band energies, 6 runs (4 atoms, 200 k-points): from 8 s (bands at 1 k-point) to 27 s (bands at 197 k-points) on 4 vCPUs (Intel Xeon), summing to 90 s.", "Together these used 28 vCPU-minutes."]}}